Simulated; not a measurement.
{"formula": "Sr4CaMg3", "space_group": "Pmmm", "property": "electric field gradients and quadrupole couplings", "method": {"name": "r²SCAN", "program": "dft", "known_error": "In our tests on 74 crystals, 83 quadrupole couplings of various elements lay typically 10% from the measured ones, and within 25% four times in five, though small ones can be far off."}, "notes": ["The gradients are for atoms at rest. Vzz is the tensor's principal value of largest size. A coupling is the size of eQVzz/h, for the isotope's tabulated quadrupole moment Q (Stone, IAEA, INDC(NDS)-0833, 2021). A site's number counts its element's sites in the structure's order."], "caution": "Some of these results are doubtful; see the notes after them.", "structure": {"cell": {"a": 4.367, "b": 6.041, "c": 12.105}, "sites": [["Sr", "1a", 0, 0, 0], ["Sr", "1c", 0, 0, 0.5], ["Sr", "2r", 0, 0.5, 0.2668], ["Ca", "1f", 0.5, 0.5, 0], ["Mg", "1h", 0.5, 0.5, 0.5], ["Mg", "2s", 0.5, 0, 0.2433]], "relaxed_in": "r²SCAN", "starting_structure": "a calculated one from the Alexandria database"}, "values": {"sites": {"Sr1": {"Vzz_1e21_V_per_m2": 3.32, "asymmetry": 0.45, "isotope": "87Sr", "quadrupole_coupling_size_MHz": 24.5, "highest_NQR_line_MHz": 4.01}, "Sr2": {"Vzz_1e21_V_per_m2": 0.79, "asymmetry": 0.45, "isotope": "87Sr", "quadrupole_coupling_size_MHz": 5.82, "highest_NQR_line_MHz": 0.953}, "Sr3": {"Vzz_1e21_V_per_m2": 0.61, "asymmetry": 0.06, "isotope": "87Sr", "quadrupole_coupling_size_MHz": 4.49, "highest_NQR_line_MHz": 0.748}, "Ca": {"Vzz_1e21_V_per_m2": 1.21, "asymmetry": 0.74, "isotope": "43Ca", "quadrupole_coupling_size_MHz": 1.19, "highest_NQR_line_MHz": 0.24}, "Mg1": {"Vzz_1e21_V_per_m2": 0.25, "asymmetry": 0.17, "Vzz_axis": "along c", "isotope": "25Mg", "quadrupole_coupling_size_MHz": 1.21, "highest_NQR_line_MHz": 0.36}, "Mg2": {"Vzz_1e21_V_per_m2": 0.42, "asymmetry": 0.13, "Vzz_axis": "along a", "isotope": "25Mg", "quadrupole_coupling_size_MHz": 2.04, "highest_NQR_line_MHz": 0.61}}}, "ground_state": {"method": "r²SCAN", "program": "dft", "energy_above_hull_meV_per_atom": 68, "magnetic_order": "none"}, "notes_on_the_results": {"notes": ["At Sr1, Sr2, Sr3 and Ca, a coarser mesh of k-points may change the gradient by up to a quarter, or by 0.04 × 10²¹ V/m² where it is small."]}, "run_times": {"this_property": ["r²SCAN single point with electric field gradients, 2 runs (8 atoms): 8 s (576 k-points) and 14 s (1,260 k-points) on 16 vCPUs (AMD EPYC)."]}}